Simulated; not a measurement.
{"step": "(CH3)2NNH2* → N(CH3)2* + NH2*", "covered_by": "(MeCp)*, 3 in the cell, or 1.9 a nm²", "abbreviations": {"MeCp": "methylcyclopentadienyl, C6H7"}, "face": "Ir(111)", "about": "Part of a network of reactions for the thermal atomic layer deposition of Ir on itself. The slab was cut from the crystal at rev-vdW-DF2's lattice (a = 3.859 Å), and is 11.1 Å thick, with its lowest 67% of atoms held. In rev-vdW-DF2's tests of this slab with Cl, CO and an adatom, a finer k-mesh than the energies' moved an energy of adsorption by up to 0.02 eV (1.0%), a wider cell (where the site was the same) by 0.05 eV (2.3%), and more held layers by 0.06 eV (2.9%), where the percentages are of those energies' mean size.", "method": "Plane-wave PAW DFT in our DFT code. rev-vdW-DF2 made the structures and vibrations, from starts that learned potentials proposed, and r²SCAN+rVV10, optB88-vdW and RPBE are single points on those structures. optB88-vdW is close kin to rev-vdW-DF2, so their agreement shows little. RPBE has no dispersion, so it binds large fragments too weakly, to the slab and to each other. A star marks what is adsorbed. Energies are electronic, with no zero-point energy unless they say so. PET-MAD ran with D3 dispersion. The slab is Ir150, with its lowest 100 atoms held, in a cell of 1.61 nm² by 27.5 Å, with a dipole correction. Its k-mesh is 2×2 shifted for structures and 3×3 shifted for energies, which are extrapolated from a Gaussian smearing of 0.2 eV. Each energy had a search for lower electronic states. rev-vdW-DF2's also tested for a magnet, and the other methods have spin only where it found one. In a bond or a structure the slab's atoms are marked (s) and the layer's (l), and z is from the slab's highest atom under the layer alone. Atoms count as bonded within 1.22 times the sum of their covalent radii plus 0.1 Å, and hollows of different stacking aren't told apart. Wavenumbers are with the slab held still, so by the reduced mass the stretch of a bond to one of its atoms is too low, by up to about half where that atom is much the lighter. The layer is held still too, so the stretch of a heavy atom's bond to one of its light atoms can be several times too low. The layer's copies are spectators, and whatever the equation names is added to them. Every structure has that same count, which stay whole on the slab but are arranged anew, and its energy is taken against the layer alone, as its own search arranged it, which needn't be the lowest way. What is added can squeeze the spectators into the rest of a small cell, which can cost more than on a wide face at this coverage. Only a metal atom that is added, bare or in a complex, may bond to spectators, and not if one of its ligands is their like. Any other bond to one counts as another species, and so as another step. Whether such a layer would form, or last at a process's temperature, isn't tested here. Each reactant and product is at its lowest found, in a cell of its own with the whole layer.", "the_layer_alone_in_rev-vdW-DF2": {"copies_by_their_bonds": {"C to 1 Ir (×5)": 3}}, "search": "The learned potential PET-MAD began 18 scans and 40 guesses with the bonds half made, tried tops in 64 further arrangements of the spectators, and refined the lowest. DFT tried 3 of its lowest paths, and a lower one may exist. Moves between sites, of the spectators too, are taken to be faster than the step.", "known_errors": ["Against 15 barriers of small molecules on Ru, Rh, Ir and NiAl, derived from measurements (three are those of functionals that match molecular beams, one of them RPBE), the mean absolute error was 0.41 eV (46% of the mean size) in rev-vdW-DF2, 0.50 (55%) in r²SCAN+rVV10, 0.35 (39%) in optB88-vdW and 0.16 (18%) in RPBE. On average rev-vdW-DF2 put the 7 from the gas 0.56 eV (77%) too low, the 5 splittings on the surface 0.29 eV (31%) too low and the 3 recombinations 0.28 eV (22%) too high. In rev-vdW-DF2, 29 differences between them of over 0.2 eV (0.87 on average) were 58% off, and 86% had the right sign. So rev-vdW-DF2 missed our pass mark (0.2 eV and 25%, with differences under 50% off and 85% right in sign). RPBE met it. Trends between faces are barely tested. No measured case had a halogen, a precursor or a large ligand, or was on Mo or a silicide.", "That check is of clean faces. Among spectators only two values were checked, water's binding among O on Ru and CO's barrier to burning among O on Rh (with 0.44 of a layer, against the measured 0.5), and the mean absolute error was 0.18 eV (20% of the mean size) in rev-vdW-DF2, 0.33 (37%) in r²SCAN+rVV10, 0.18 (21%) in optB88-vdW and 0.27 (30%) in RPBE. These are too few for a pass.", "A lower arrangement may exist. A fragment that is no step's reactant has seldom had such a start.", "Of 161 random states and tops on covered faces, a search twice as long from another seed found one lower by over 0.1 eV for 29 (18%), by 1.12 eV at most, and only a higher one for 25. It found one for 1 of the 2 that had none.", "In 14 random cases with no spin in the narrower cells, VASP's r²SCAN+rVV10 gave the saddles' heights over their two ends within 0.008 eV of this program's on average (1.0% of their mean size), and 0.04 eV at worst."], "outcome": "The top is a saddle that was converged on DFT's forces, with a negative curvature along its mode. DFT relaxations from its two sides gave the structures before and after it. Those could stop at 0.05 eV/Å, so either may be a shelf and no true minimum.", "top_above_the_reactants_eV": {"covered": {"rev-vdW-DF2": 0.26, "r²SCAN+rVV10": 0.26, "optB88-vdW": 0.29, "RPBE": 0.61, "range": "0.35 eV, 99% of their mean size (0.03 eV without RPBE)"}, "clean": {"rev-vdW-DF2": 0.2, "r²SCAN+rVV10": 0.29, "optB88-vdW": 0.17, "RPBE": 0.2}}, "top_above_the_free_molecule_eV": {"covered": {"rev-vdW-DF2": -1.07, "r²SCAN+rVV10": -1.31, "optB88-vdW": -1.14, "RPBE": 0.62, "range": "1.93 eV, 186% of their mean size (0.24 eV without RPBE)", "signs": "differ, but only by RPBE's"}, "clean": {"rev-vdW-DF2": -1.65, "r²SCAN+rVV10": -1.91, "optB88-vdW": -1.66, "RPBE": -0.27}}, "rise_of_the_top_from_the_clean_face_eV": {"rev-vdW-DF2": 0.58, "r²SCAN+rVV10": 0.6, "optB88-vdW": 0.52, "RPBE": 0.89, "range": "0.37 eV, 57% of their mean size (0.08 eV without RPBE)", "signs": "agree"}, "rates": {"about": "By transition-state theory, at kT/h over the highest in free energy of the top and the two sides, with no tunnelling, diffusion or count of equivalent paths. Where two fragments meet, a constant is per site, and is to be multiplied by both coverages. The adsorbate's atoms vibrate harmonically on a rigid slab, with imaginary modes and those under 50 cm⁻¹ raised to that, which understates the entropy of what is loosely bound. They leave out the layer's own vibrations and the entropy of its arrangements. The products apart have no energy here, so no rise to them is counted.", "°C": [200, 300, 400], "forward": {"rev-vdW-DF2_zero_point_change_to_the_top_eV": -0.06, "rev-vdW-DF2_prefactor_over_the_top_at_300_°C_per_s": "1.1e+12", "log10_rate_constant_per_s": {"rev-vdW-DF2": [9.8, 10.2, 10.5], "r²SCAN+rVV10": [9.9, 10.3, 10.6], "optB88-vdW": [9.5, 10.0, 10.3], "RPBE": [6.1, 7.1, 7.9], "range": [3.8, 3.2, 2.7], "range_without_RPBE": [0.4, 0.3, 0.3]}}, "from_the_gas": {"about": "Of an ideal gas that is trapped at every collision, and then either leaves or takes this step, on 15 sites a nm². It assumes a free way to where the path begins, which may be a ready hole in the layer, so the real chance may be orders of magnitude lower.", "collisions_per_site_and_s_at_10_Pa": [10000.0, 9500.0, 8700.0], "log10_chance_per_collision_if_the_way_in_is_free": {"rev-vdW-DF2": [0.0, 0.0, 0.0], "r²SCAN+rVV10": [0.0, 0.0, 0.0], "optB88-vdW": [0.0, 0.0, 0.0], "RPBE": [-12.2, -10.9, -10.0], "range": [12.2, 10.9, 10.0], "range_without_RPBE": [0.0, 0.0, 0.0]}}}, "in_rev-vdW-DF2": {"apart": {"(CH3)2NNH2*": "N to 1 Ir", "NH2*": "N to 2 Ir"}, "along_the_path": {"before": {"eV_against_the_top_on_the_structures_mesh": -0.17, "parting_N5–N10_Å": 1.5, "bonded": "N to 1 Ir (×2)"}, "top": {"eV_against_the_top_on_the_structures_mesh": 0.0, "parting_N5–N10_Å": 1.83, "bonded": "N to 1 Ir (×2)"}, "after": {"eV_against_the_top_on_the_structures_mesh": -0.33, "parting_N5–N10_Å": 3.04, "bonded": "N to 1 Ir (×2)"}}, "at_the_top": {"bonds_to_the_slab_Å": {"N5–Ir(s)": [2.11], "N10–Ir(s)": [2.01]}, "own_bonds_Å": {"C1–N5": 1.47, "N5–C6": 1.47, "N5–N10": 1.83}, "bader_charge_e": 0.04, "bader_charges_e": {"C1": 0.29, "N5": -0.7, "C6": 0.29, "N10": -0.74}, "work_function_eV": {"the_layer_alone": 4.01, "with_it": 3.39}, "wavenumbers_cm-1": "344i 87 124 156 230 238 281 298 343 376 486 535 639 872 875 939 988 1053 1109 1146 1177 1356 1376 1391 1403 1409 1419 1440 2864 2873 2937 2946 2982 2984 3286 3401", "to_the_nearest_spectators_Å": ["H9–H(l) 2.18", "H3–H(l) 2.43", "H2–H(l) 2.64"], "structure_Å": "C1 0.00 0.00 2.77; H2 -0.96 -0.09 2.24; H3 0.45 -1.00 2.83; H4 -0.15 0.40 3.79; N5 0.90 0.86 2.00; C6 2.10 1.19 2.78; H7 2.67 1.98 2.27; H8 1.82 1.50 3.81; H9 2.73 0.29 2.84; N10 0.00 2.45 1.87; H11 -0.85 2.28 2.41; H12 0.63 3.11 2.36; Ir(s) 1.13 0.44 -0.05; Ir(s) -0.23 2.79 -0.10; H(l) 4.09 -1.39 2.52; H(l) -0.80 -3.05 2.43; H(l) -3.28 1.14 2.52"}}, "notes": ["Some of the clean face's values are from a cell of another width."], "doubts": ["The barrier to getting through the layer from the gas has no estimate here, and may be what limits this step."], "run_times": ["a search for a fragment's layers with the learned potential PET-MAD (241 atoms): 2,875 s on 16 vCPUs (AMD EPYC).", "anneals by molecular dynamics, and relaxations with a learned potential, and not DFT (189 atoms): 151 s on one shared H100.", "relaxations with a learned potential, and not DFT (189 atoms): 2 s on one shared H100.", "rev-vdW-DF2 relaxation of a slab in our DFT code, 4 runs (189 atoms): 233 to 504 s each on 16 vCPUs (AMD EPYC).", "a run of our DFT code that needed more memory, 2 runs (189 atoms): 253 to 425 s each on 16 vCPUs (AMD EPYC).", "rev-vdW-DF2 single point on a slab in our DFT code, with a search for lower electronic states, 3 runs (189 to 201 atoms): 839 to 1,003 s each on 32 vCPUs (AMD EPYC, Intel Xeon).", "a search for a fragment's poses with the learned potential PET-MAD (162 atoms): 706 s on 16 vCPUs (Intel Xeon).", "a search for a step's saddles with the learned potential PET-MAD, 2 runs (162 to 201 atoms): 3,577 to 3,581 s each on 16 vCPUs (AMD EPYC, Intel Xeon).", "a search for a fragment's poses among spectators with the learned potential PET-MAD (201 atoms): 790 s on 16 vCPUs (AMD EPYC).", "rev-vdW-DF2 search for a saddle and its ends in our DFT code, with the learned potential PET-MAD choosing the steps (201 atoms): 2,289 s on 16 vCPUs (AMD EPYC).", "r²SCAN+rVV10 single point on a slab in our DFT code, with a search for lower electronic states (189 atoms): 792 s on 16 vCPUs (AMD EPYC).", "optB88-vdW single point on a slab in our DFT code, with a search for lower electronic states (189 atoms): 238 s on 16 vCPUs (AMD EPYC).", "RPBE single point on a slab in our DFT code, with a search for lower electronic states (189 atoms): 256 s on 16 vCPUs (AMD EPYC).", "rev-vdW-DF2 single point on a slab in our DFT code, with a search for lower electronic states (189 atoms): 169 s on 16 vCPUs (AMD EPYC).", "r²SCAN+rVV10 single point on a slab in our DFT code, with a search for lower electronic states (201 atoms): 365 s on 32 vCPUs (AMD EPYC).", "optB88-vdW single point on a slab in our DFT code, with a search for lower electronic states (201 atoms): 170 s on 32 vCPUs (Intel Xeon).", "RPBE single point on a slab in our DFT code, with a search for lower electronic states (201 atoms): 129 s on 32 vCPUs (AMD EPYC).", "rev-vdW-DF2 force constants of an adsorbate by finite differences in our DFT code, 2 runs (201 atoms): 1,952 to 2,713 s each on 16 vCPUs (AMD EPYC)."]}